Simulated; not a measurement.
{"formula": "Mn2Pd8P", "space_group": "Immm", "property": "orbital make-up of the electronic states", "method": {"name": "r²SCAN, with Löwdin's projections of the states", "program": "our DFT code", "known_error": "In our tests on 61 crystals, our DFT code and VASP agreed within 0.05 eV on a centre and 1 point on a share nine times in ten, but another choice of orbitals often changes a share by 10 to 60% of itself, and typically moves a centre by 0.1 eV, or by 0.3 for an early metal's d and 0.7 for a metal's p."}, "notes": ["Our DFT code projects the states on free atoms' orbitals, made orthogonal by Löwdin's method, and our own script averages over energy, so counts and shares are approximate.", "A shell's centre is the mean energy of the middle 80% of its filled states, over all its element's atoms, and its marks are the means around their 10% and 90% points. Its count includes its share of the bonds, so a formally empty shell has one too.", "Energies are from the Fermi level, and states are counted down to −12 eV, or −17 for P 3p. A shell may have gaps between its marks, so its centre is a mean and needn't be a level. Weight in a distant band can pull a mark far out, and the centre too.", "Densities of states are of both spins, and are converged to about 5%, except beside narrow peaks and in dips. Those at the Fermi level are averaged over about 0.1 eV, so beside a steep edge they take in its tail.", "The rest of the states lies in shells that aren't named, such as most elements' outer s, or in no orbital, as between the atoms. Most metals' empty p shells aren't projected on, so their neighbours' counts and shares take in part of that weight.", "The remaining notes are on the crystal's structure and ground state.", "r²SCAN can give a metal moments that are too large, or that the real one lacks, and can choose the wrong order."], "structure": {"cell": {"a": 4.453, "b": 5.59, "c": 13.281}, "sites": [["Mn", "4i", 0, 0, 0.1881], ["Pd", "4g", 0, 0.2493, 0], ["Pd", "4j", 0.5, 0, 0.3118], ["Pd", "8l", 0, 0.2574, 0.3679], ["P", "2c", 0.5, 0.5, 0]], "relaxed_in": "r²SCAN", "starting_structure": "a calculated one from the Alexandria database"}, "values": {"filled_shells": {"Mn 3d": {"electrons_per_atom": 5.4, "centre_eV": -3.01, "lower_mark_eV": -4.7, "upper_mark_eV": -1.2}, "Pd 4d": {"electrons_per_atom": 9.3, "centre_eV": -2.88, "lower_mark_eV": -4.9, "upper_mark_eV": -1.0}, "P 3p": {"electrons_per_atom": 3.4, "centre_eV": -5.36, "lower_mark_eV": -6.8, "upper_mark_eV": -1.1}}, "states_at_the_fermi_level_per_eV_per_atom": 0.32, "mean_states_per_eV_per_atom_in_ranges_from_the_fermi_level": {"−1.5 to 0 eV": 1.13, "−0.3 to 0 eV": 0.3, "0 to 0.3 eV": 0.3, "0 to 1.5 eV": 0.32}, "shares_at_the_fermi_level_percent": {"Pd 4d": 47, "P 3p": 12, "Mn 3d": 9, "the rest": 31}, "states_at_the_fermi_level_per_eV_per_atom_of_its_element": {"Mn 3d": 0.16, "Pd 4d": 0.21, "P 3p": 0.44}}, "ground_state": {"method": "r²SCAN", "program": "our DFT code", "energy_above_hull_meV_per_atom": 60, "magnetic_order": "antiferromagnetic"}, "notes_on_the_results": {"notes": ["Within 1.5 eV of the Fermi level the density of states, per eV and atom and averaged over about 0.1 eV, is highest (1.89) at −1.45 eV. Within 1.5 eV of the Fermi level it is lowest (0.23) at +1.15 eV."]}, "run_times": {"this_property": ["Our DFT code, r²SCAN single point with density of states (22 atoms, 168 k-points, 900-point k-mesh for the density of states, spin-polarised): 2.0 min on 16 vCPUs (AMD EPYC)."]}}